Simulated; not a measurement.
{"formula": "LaCrTe3", "space_group": "Pnma", "property": "band gap", "method": {"name": "HSE06, without phonons or spin–orbit coupling", "program": "dft", "known_error": "In our tests on 44 magnetic insulators of 3d metals, HSE06 missed the measured gap, mostly an edge of absorption, by 0.7 eV on average, and was usually too wide."}, "notes": ["Whether the gap is direct is judged in the zone of the magnetic cell, which is twice as large as the crystal's primitive cell and folds its bands.", "Spin–orbit coupling, which is left out, may narrow or close this gap.", "In our tests on 257 tellurides, it took 0.2 eV off the gap in the median, and up to 0.6.", "HSE06 can open a false gap in a magnetic chalcogenide, pnictide or intermetallic compound of V, Cr, Fe, Co or Ni that is really a metal, or make a real gap far too wide: in one of our tests three times the measured one.", "HSE06 with spin–orbit coupling isn't set up here for magnets.", "The remaining notes are on the crystal's structure and ground state.", "The ground state's band edges weren't searched for again with spin–orbit coupling, so its gap with that may be too wide. The ground state's two gaps alone don't show whether spin–orbit coupling has inverted the bands.", "r²SCAN+rVV10 can choose the wrong magnetic order, or give one to a crystal that really has none."], "caution": "The crystal's structure or ground state is in some doubt; see the notes after the results.", "values": {"band_gap_eV": 0.35, "gap_type": "indirect, but nearly direct", "least_direct_gap_eV": 0.37, "band_gap_with_spin_orbit_eV": null}, "structure": {"cell": {"a": 8.817, "b": 4.276, "c": 14.819}, "sites": [["La", "4c", 0.1004, 0.25, 0.1713], ["Cr", "4c", 0.338, 0.25, 0.9494], ["Te", "4c", 0.1866, 0.25, 0.7888], ["Te", "4c", 0.345, 0.25, 0.503], ["Te", "4c", 0.4886, 0.25, 0.1086]], "relaxed_in": "r²SCAN+rVV10", "starting_structure": "a guess, made by putting other elements into another crystal's structure, and relaxing or resizing it with learned potentials"}, "ground_state": {"method": "r²SCAN+rVV10", "program": "dft", "energy_above_hull_meV_per_atom": 0, "band_gap_eV": 0.2, "band_gap_with_spin_orbit_eV": 0.14, "magnetic_order": "antiferromagnetic"}, "notes_on_the_results": {"notes": ["The remaining notes are on the crystal's structure and ground state.", "Calculated moments can open a gap as narrow as this crystal's in one that is really a metal, as r²SCAN's do in TaSe₂, though a real gap may also be wider."]}, "run_times": {"this_property": ["HSE06 single point with band energies, 3 runs (40 atoms, 4 k-points, spin-polarised): from 2.1 min (bands at 3 k-points) to 5.5 min (bands at 9 k-points) on 32 vCPUs (AMD EPYC), summing to 10 min.", "PBEsol+U single point, 6 runs (40 atoms, 4 k-points, spin-polarised): 28 to 63 s each on 4 vCPUs (AMD EPYC), summing to 5.4 min.", "PBEsol+U search for the lowest filling of the orbitals (40 atoms, 4 k-points, spin-polarised, light settings): 2.7 min on 4 vCPUs (AMD EPYC).", "Together these used 5.9 vCPU-hours."]}}